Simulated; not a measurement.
{"formula": "BaMg2Sn4", "space_group": "Immm", "property": "Mössbauer parameters", "of": {"nucleus": "119Sn"}, "method": {"name": "r²SCAN", "program": "dft", "known_error": "In our tests its isomer shifts missed 27 measured ones by 0.12 mm/s on average, and its splittings were typically a quarter off, and too large for tin(II)."}, "notes": ["The parameters are for atoms at rest. Velocities are for the γ ray of 23.87 keV. The splitting has the sign of eQVzz, for the excited level's tabulated quadrupole moment Q of −132 mb (Stone, IAEA, INDC(NDS)-0833, 2021). A site's number counts its element's sites in the structure's order.", "The isomer shift is against CaSnO₃ or SnO₂, from the density at the nucleus by a straight line that is fitted to the measured shifts of 27 sites. How well it ranks similar crystals hasn't been tested.", "Spin–orbit coupling is left out, which can move the gradients at and beside Sn. In our tests it moved some heavy elements' by next to nothing, and Bi's in Bi₂Se₃ by over half.", "The remaining notes are on the crystal's structure and ground state.", "r²SCAN puts grey tin, the reference for Sn, about 0.1 eV per atom too far below white tin, the metal (against the real difference in Mehl et al., arXiv:2010.07168). So a metal's formation energy can be about 0.1 eV too high for each Sn atom, as our fit to measured intermetallics also finds, with a wide scatter. That changes its energy above the hull only where elemental Sn is a competing phase."], "values": {"sites": {"Sn1": {"isomer_shift_mm_per_s": 2.28, "quadrupole_splitting_mm_per_s": 0.83, "Vzz_1e21_V_per_m2": -10.0, "asymmetry": 0.13, "Vzz_axis": "along b"}, "Sn2": {"isomer_shift_mm_per_s": 2.22, "quadrupole_splitting_mm_per_s": 0.28, "Vzz_1e21_V_per_m2": -3.33, "asymmetry": 0.05, "Vzz_axis": "along c (towards a neighbouring Mg)"}}, "mean_isomer_shift_mm_per_s": 2.25}, "structure": {"cell": {"a": 4.416, "b": 4.597, "c": 20.744}, "sites": [["Ba", "2a", 0, 0, 0], ["Mg", "4j", 0.5, 0, 0.1792], ["Sn", "4i", 0, 0, 0.4113], ["Sn", "4j", 0.5, 0, 0.3195]], "relaxed_in": "r²SCAN", "starting_structure": "a calculated one from the Alexandria database"}, "ground_state": {"method": "r²SCAN", "program": "dft", "energy_above_hull_meV_per_atom": 91, "magnetic_order": "none"}, "notes_on_the_results": {"notes": ["By Löwdin's projections, Sn1's valence shell holds 1.52 s and 3.04 p electrons, of which the p orbital along the axis of Vzz holds 1.21 electrons, and the two across it 0.92 each on average; Sn2's valence shell holds 1.63 s and 3.21 p electrons, of which the p orbital along the axis of Vzz holds 1.05 electrons, and the two across it 1.08 each on average. These counts move charge from anions to cations, so they compare only between sites with like neighbours, and to about 0.03 electron. In our tests such counts followed large changes of a gradient, but not always those of about 10%. In a few test crystals an s electron was worth about +3.6 mm/s of shift, and a p electron −0.4."]}, "run_times": {"this_property": ["r²SCAN single point with electric field gradients, 2 runs (7 atoms): 14 s (945 k-points) and 16 s (1,920 k-points) on 16 vCPUs (AMD EPYC).", "r²SCAN single point (7 atoms, 432 k-points): 29 s on 4 vCPUs (AMD EPYC).", "Together these used 9.9 vCPU-minutes."]}}